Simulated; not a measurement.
{"formula": "TiAg2", "space_group": "P4/nmm", "property": "relaxed structure and formation energy", "method": {"name": "r²SCAN", "program": "dft", "known_error": "On alloys and other crystals with few anions or none in our tests, it missed measured formation enthalpies by 0.05 eV per atom and volumes by 1.5% on average. Its competing phases and elements may have used one too. Put on one zero, their energies agreed within 0.13 meV per atom in nine of ten, but about one magnetic run in fifty ended in another state."}, "notes": ["A learned potential took the relaxation's first steps, and DFT finished it. No distortion of lower symmetry was looked for, except any that an order of spins or orbitals brings, so the crystal may be unstable against one.", "The hull is built from a list of measured and predicted phases of these elements, in the same method. Most of those were relaxed by a learned potential and then loosely by DFT, which in a few left the potential's cell as it was.", "In our tests the cohesive energies of 22 transition metals missed by 0.4 eV per atom on average, and a compound carries its elements' errors in proportion.", "The states at the Fermi level are averaged over about 0.1 eV.", "A label such as Ag1 counts that element's sites, in the structure's order.", "The formation energy is relative to ω-Ti (lower in r²SCAN than its usual form) and fcc Ag."], "caution": "Some of these results are doubtful; see the notes after them.", "values": {"formation_energy_eV_per_atom": -0.025, "energy_above_hull_meV_per_atom": 11, "cohesive_energy_eV_per_atom": 3.5, "band_gap_eV": 0.0, "states_at_fermi_level_per_eV_per_atom": 0.53, "unenhanced_sommerfeld_coefficient_mJ_per_K2_per_mol_of_atoms": 1.25, "density_g_per_cm3": 8.48, "volume_Å3_per_atom": 17.2, "magnetic_order": "none", "dimensions_of_bonding": 3, "is_polar": false, "nearest_neighbours_Å": {"Ti–Ti": 2.79, "Ag–Ag": 2.87}, "neighbours": {"Ti": "8 Ti (4 at 2.79 and 4 at 2.87 Å) and 4 Ag at 2.96 Å [cuboctahedron]", "Ag1": "12 Ag (4 at 2.87, 4 at 2.91 and 4 at 2.93 Å) [cuboctahedron]", "Ag2": "8 Ag (4 at 2.87 and 4 at 2.93 Å) and 4 Ti at 2.96 Å [cuboctahedron]"}, "lowest_mixture_of_other_formulas": [{"formula": "TiAg", "space_group": "P4/nmm", "share_of_atoms": 0.667, "formation_energy_eV_per_atom": -0.054, "structure_is_from": "the Materials Project"}, {"formula": "Ag", "share_of_atoms": 0.333}], "energy_above_that_mixture_meV_per_atom": 11}, "structure": {"origin_choice": 2, "cell": {"a": 2.87, "c": 12.526}, "sites": [["Ti", "2c", 0.25, 0.25, 0.0763], ["Ag", "2c", 0.25, 0.25, 0.4169], ["Ag", "2c", 0.25, 0.25, 0.7517]], "relaxed_in": "r²SCAN", "before_relaxation": {"source": "a calculated one from the Alexandria database", "space_group": "P4/nmm", "origin_choice": 2, "cell": {"a": 2.896, "c": 12.616}, "sites": [["Ti", "2c", 0.25, 0.25, 0.0749], ["Ag", "2c", 0.25, 0.25, 0.4157], ["Ag", "2c", 0.25, 0.25, 0.755]]}}, "notes_on_the_results": {"notes": ["Learned potentials relaxed some other structures of this formula and put them higher, and DFT didn't calculate them, so one may still be lower.", "No lower state came from starting with parallel or opposed spins."]}, "run_times": {"relaxation_and_ground_state": ["The learned potential PET-MAD, first guess at the structure, which DFT may not use (6 atoms): 17 s on 4 vCPUs (AMD EPYC).", "r²SCAN single point, 9 runs: from 7 s (6 atoms, 98 k-points, spin-polarised) to 51 s (12 atoms, 200 k-points, spin-polarised, light settings) on 4 vCPUs (AMD EPYC), summing to 3.3 min.", "r²SCAN single point (12 atoms, 200 k-points, spin-polarised, light settings): 13 s on 16 vCPUs (AMD EPYC).", "r²SCAN relaxation (6 atoms, 507 k-points, 8 steps): 19 s on 4 vCPUs (AMD EPYC).", "r²SCAN relaxation (6 atoms, 864 k-points, 5 steps): 8 s on 16 vCPUs (AMD EPYC).", "r²SCAN single point with band energies (6 atoms, 400 k-points, bands at 207 k-points): 28 s on 4 vCPUs (AMD EPYC).", "Together these used 23 vCPU-minutes."]}}